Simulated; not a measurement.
{"formula": "IrPdZnSn", "space_group": "I-4m2", "property": "plasma frequency and Fermi velocity", "method": {"name": "r²SCAN", "program": "The DFT code and BoltzTraP2 26.3.1", "known_error": "In our tests on 28 metals, its plasma frequencies missed the measured ones by 13% in the median and were mostly too high, most of all in the magnets Fe and FeSn, at 1.7 and 2.6 times the measured."}, "notes": ["BoltzTraP2 interpolated the bands from 301 irreducible k-points. The sums over the Fermi surface are at 300 K, without spin–orbit coupling. The plasma frequency is Drude's, unscreened. All electrons are taken to have one mean free path λ, which isn't calculated. Correlations that make electrons heavier are left out."], "structure": {"cell": {"a": 4.158, "c": 7.194}, "sites": [["Ir", "2a", 0, 0, 0], ["Pd", "2b", 0, 0, 0.5], ["Zn", "2c", 0, 0.5, 0.25], ["Sn", "2d", 0, 0.5, 0.75]], "relaxed_in": "r²SCAN", "starting_structure": "a calculated one from the Alexandria database"}, "values": {"plasma_frequency_eV": 6.25, "rms_fermi_velocity_1e5_m_per_s": 8.76, "resistivity_times_mean_free_path_1e-16_ohm_m2": 12.0, "lowest_plasma_frequency_eV": 5.08, "highest_plasma_frequency_eV": 8.11, "resistivity_times_mean_free_path_along_best_axis_1e-16_ohm_m2": 7.31, "resistivity_times_mean_free_path_along_worst_axis_1e-16_ohm_m2": 17.8}, "ground_state": {"method": "r²SCAN", "program": "dft", "energy_above_hull_meV_per_atom": 111, "magnetic_order": "none"}, "notes_on_the_results": {"notes": ["The plasma frequency is 5.08 eV in the ab plane and 8.11 along c, with a root mean square of 6.25. On their own k-mesh, these sums have 0.30 states per eV and atom at the Fermi level.", "The resistivity times λ is 17.8 × 10⁻¹⁶ Ω m² in the ab plane and 7.31 along c, with a harmonic mean of 12.0."]}, "run_times": {"this_property": ["r²SCAN single point with band energies, 3 runs (4 atoms, 800 k-points): from 16 s (bands at 114 k-points) to 33 s (bands at 320 k-points) on 4 vCPUs (Intel Xeon), summing to 74 s.", "BoltzTraP2, band interpolation and Boltzmann transport, 2 runs (4 atoms, 4 bands): 7 s (301 irreducible k-points) and 9 s (114 irreducible k-points) on 4 vCPUs (AMD EPYC).", "Together these used 6.0 vCPU-minutes."]}}